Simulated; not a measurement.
{"formula": "WPd2Au", "space_group": "P4/mmm", "property": "Bader charges", "method": {"name": "r²SCAN, with Bader's analysis of the density", "program": "our DFT code", "known_error": "In our tests on over 100 crystals, our DFT code's and VASP's mean charges of an element differed by 0.01 e in the median, and by about 0.3 e at most, in perchlorates, where our DFT code's match a calculation with all the electrons."}, "notes": ["A Bader charge is not an oxidation state: in a salt it's usually smaller, and in an alloy it also counts how the atoms share the space.", "Our own script averages the atoms' charges, and gives any maximum of the density on a bond between two like atoms of a non-metal or metalloid to those atoms.", "Electrons between the atoms, as in an electride, count as an atom's unless the density has a maximum there.", "The values leave out spin–orbit coupling."], "structure": {"cell": {"a": 2.781, "c": 8.088}, "sites": [["W", "1a", 0, 0, 0], ["Pd", "2h", 0.5, 0.5, 0.2352], ["Au", "1b", 0, 0, 0.5]], "relaxed_in": "r²SCAN", "starting_structure": "a calculated one from the Alexandria database"}, "values": {"mean_charges_e": {"W": 0.8, "Pd": -0.31, "Au": -0.17}, "mean_basin_volumes_Å3": {"W": 14.2, "Pd": 15.3, "Au": 17.7}}, "ground_state": {"method": "r²SCAN", "program": "our DFT code", "energy_above_hull_meV_per_atom": 26, "magnetic_order": "none"}, "run_times": {"this_property": ["Our DFT code, r²SCAN single point with Bader charges (4 atoms, 3,380 k-points): 21 s on 4 vCPUs (AMD EPYC)."]}}